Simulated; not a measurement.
{"formula": "K2HgGeO4", "space_group": "I-4", "property": "refractive index and optical absorption", "method": {"name": "r²SCAN by independent particles, moved to HSE06's gap, without excitons, local fields, phonons or spin–orbit coupling", "program": "dft", "known_error": "In our tests on 54 crystals with direct gaps over 1.2 eV, it missed the refractive index measured below the gap by 3% on average, while Abbe numbers were about a quarter too high, and absorption near the edge was often only half the measured."}, "notes": ["If p, d or f levels of Hg form a band edge, spin–orbit coupling mixes them, which can brighten a weak or forbidden transition, though not one that parity forbids, and can shrink the spread between polarisations.", "The onsets share the error of HSE06's gap. In our tests on 31 oxides and halides of Zn, Cd, Ga, In, Ge, Sn or Sb, HSE06's gap was nearly always narrower than the measured one, by 0.55 eV on average.", "The remaining notes are on the crystal's structure and ground state.", "The gap in r²SCAN is typically 20 to 30% too narrow, by our tests."], "structure": {"cell": {"a": 6.071, "c": 7.26}, "sites": [["K", "2a", 0, 0, 0], ["K", "2c", 0, 0.5, 0.25], ["Hg", "2b", 0, 0, 0.5], ["Ge", "2d", 0, 0.5, 0.75], ["O", "8g", 0.1497, 0.3054, 0.6193]], "relaxed_in": "r²SCAN", "starting_structure": "a calculated one from the Alexandria database"}, "values": {"refractive_index_at_long_wavelengths": 1.83, "electronic_permittivity": 3.34, "refractive_index_at_589_nm": 1.89, "refractive_index_at_589_nm_by_polarisation": {"across c": 1.91, "along c": 1.84}, "birefringence_at_long_wavelengths": 0.079, "birefringence_at_589_nm": 0.075, "abbe_number": 16, "onset_of_direct_absorption_at_1_per_μm_eV": 3.06, "onset_above_band_gap_eV": 0.12, "onset_of_direct_absorption_at_10_per_μm_eV": 3.96, "direct_absorption_at_589_nm_per_μm": 0, "efficiency_of_an_ideal_solar_cell_0.5_μm_thick_by_direct_absorption_percent": 3.6}, "ground_state": {"method": "r²SCAN", "program": "dft", "energy_above_hull_meV_per_atom": 28, "magnetic_order": "none"}, "notes_on_the_results": {"notes": ["Every transition is moved up by 0.99 eV, which makes the least direct gap 3.02 eV, as in HSE06. The band gap in HSE06 is 2.93 eV, and without phonons nothing is absorbed between the two.", "The transition across r²SCAN's least direct gap, at Γ, is weak: its Kane energy 2|p|²/m is 0.81 eV, as a mean over polarisations (0.00 across c and 2.4 along c). The first transition at that point whose mean Kane energy is 1 eV or more lies 0.54 eV higher.", "Some polarisation reaches 1 per μm at 3.02 eV, and at 3.55 eV all of them do, a spread of 0.53 eV. By axis, it is first reached at 3.55 eV across c and 3.02 eV along c.", "Up to 10 eV, the mean ε₂, smoothed by 0.1 eV, has peaks of 3.4 at 5.2 eV, 0.69 at 6.9 eV, 2.8 at 7.9 eV and 2.9 at 8.4 eV.", "Sunlight (AM1.5G) offers 2.2 mA/cm² above the band gap of 2.93 eV, of which a film 500 nm thick on a mirror, with no reflection at its front, absorbs 1.5 by direct transitions. With only the radiative loss of a perfect absorber with that gap, a film's efficiency would be 3.6%."]}, "run_times": {"this_property": ["HSE06 single point with band energies (8 atoms, 4×4×4 k-mesh, bands at 1 k-point): 8 s on 16 vCPUs (Intel Xeon).", "r²SCAN single point with independent-particle optics (8 atoms, 5×5×5 k-mesh, 66 bands, k·p interpolation between the k-points): 28 s on 4 vCPUs (Intel Xeon).", "r²SCAN single point with independent-particle optics (8 atoms, 5×5×5 k-mesh, 1 k-point for the optics, 13 empty bands): 10 s on 4 vCPUs (Intel Xeon).", "Together these used 4.7 vCPU-minutes."]}}